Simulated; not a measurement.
{"formula": "V5CrAl2", "space_group": "I4/mmm", "property": "altermagnetism and spin splitting", "method": {"name": "r²SCAN", "program": "dft", "known_error": "Its classing of a given order agreed with a second analysis for all 137 antiferromagnets in our tests, so it is as sure as the calculated order and structure."}, "notes": ["The remaining notes are on the crystal's structure and ground state.", "r²SCAN puts the magnetic metals Cr, Fe and Co too low in energy beside many of their compounds, so one that has been made can seem unstable, most of all where that element is among its competing phases.", "r²SCAN can give a metal moments that are too large, or that the real one lacks, and can choose the wrong order."], "values": {"is_altermagnet": false, "largest_spin_moment_within_a_sphere_μB": 0.94}, "structure": {"cell": {"a": 4.302, "c": 11.774}, "sites": [["V", "2a", 0, 0, 0], ["V", "8g", 0, 0.5, 0.1133], ["Cr", "2b", 0, 0, 0.5], ["Al", "4e", 0, 0, 0.2501]], "relaxed_in": "r²SCAN", "starting_structure": "a calculated one from the Alexandria database"}, "ground_state": {"method": "r²SCAN", "program": "dft", "energy_above_hull_meV_per_atom": 99, "magnetic_order": "antiferromagnetic"}, "notes_on_the_results": {"notes": ["In the calculated order, spins are opposed in all of the V2–V2 pairs at 2.67 Å and in none at 3.04 Å. An element's sites are numbered as they come in the structure. The real crystal's pattern can be another.", "It isn't an altermagnet, since an inversion takes one spin's atoms to the other's, which makes the two spins' bands the same at every k-point. None of the orders that were searched is one."]}}